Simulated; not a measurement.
{"formula": "La3Ga8Al3", "space_group": "Immm", "property": "electric field gradients and quadrupole couplings", "method": {"name": "r²SCAN", "program": "dft", "known_error": "In our tests on 74 crystals, 83 quadrupole couplings of various elements lay typically 10% from the measured ones, and within 25% four times in five, though small ones can be far off."}, "notes": ["The gradients are for atoms at rest. Vzz is the tensor's principal value of largest size. A coupling is the size of eQVzz/h, for the isotope's tabulated quadrupole moment Q (Stone, IAEA, INDC(NDS)-0833, 2021). A site's number counts its element's sites in the structure's order."], "caution": "Some of these results are doubtful; see the notes after them.", "structure": {"cell": {"a": 4.348, "b": 9.934, "c": 13.181}, "sites": [["La", "2a", 0, 0, 0], ["La", "4i", 0, 0, 0.3153], ["Ga", "8l", 0, 0.2745, 0.1387], ["Ga", "8l", 0, 0.3683, 0.3351], ["Al", "2d", 0.5, 0, 0.5], ["Al", "4h", 0, 0.2175, 0.5]], "relaxed_in": "r²SCAN", "starting_structure": "a calculated one from the Alexandria database"}, "values": {"sites": {"La1": {"Vzz_1e21_V_per_m2": null}, "La2": {"Vzz_1e21_V_per_m2": 4.49, "asymmetry": 0.63, "isotope": "139La", "quadrupole_coupling_size_MHz": 22.4, "highest_NQR_line_MHz": 4.59}, "Ga1": {"Vzz_1e21_V_per_m2": -3.9, "asymmetry": 0.95, "isotope": "69Ga", "quadrupole_coupling_size_MHz": 16.1, "highest_NQR_line_MHz": 9.19}, "Ga2": {"Vzz_1e21_V_per_m2": 2.45, "asymmetry": 0.0, "isotope": "69Ga", "quadrupole_coupling_size_MHz": 10.1, "highest_NQR_line_MHz": 5.07}, "Al1": {"Vzz_1e21_V_per_m2": 1.91, "asymmetry": 0.39, "Vzz_axis": "along b", "isotope": "27Al", "quadrupole_coupling_size_MHz": 6.77, "highest_NQR_line_MHz": 1.97}, "Al2": {"Vzz_1e21_V_per_m2": -1.81, "asymmetry": 0.46, "Vzz_axis": "along b", "isotope": "27Al", "quadrupole_coupling_size_MHz": 6.42, "highest_NQR_line_MHz": 1.85}}}, "ground_state": {"method": "r²SCAN", "program": "dft", "energy_above_hull_meV_per_atom": 44, "magnetic_order": "none"}, "notes_on_the_results": {"notes": ["In 10²¹ V/m², Vzz comes out as −0.17 (asymmetry 0.42) at La1. That isn't given as a value, since it changes much with the k-points.", "By Löwdin's projections, Al1's p orbital along the axis of Vzz holds 0.55 electrons, and the two across it 0.67 each on average; Al2's p orbital along the axis of Vzz holds 0.76 electrons, and the two across it 0.62 each on average. These counts move charge from anions to cations, so they compare only between sites with like neighbours, and to about 0.03 electron. In our tests an imbalance of under 0.2 electron followed the gradient poorly.", "At La2, Ga1 and Ga2, a coarser mesh of k-points may change the gradient by up to a quarter, or by 0.04 × 10²¹ V/m² where it is small.", "Where the asymmetry is near 1, Vzz's sign and axis say little."]}, "run_times": {"this_property": ["r²SCAN single point with electric field gradients, 2 runs (14 atoms): 13 s (324 k-points) and 16 s (675 k-points) on 16 vCPUs (AMD EPYC).", "r²SCAN single point (14 atoms, 324 k-points): 20 s on 16 vCPUs (AMD EPYC).", "Together these used 13 vCPU-minutes."]}}